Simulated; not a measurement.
{"formula": "Tl2CuAuCl6", "space_group": "I4/mmm", "property": "Mössbauer parameters", "of": {"nucleus": "197Au"}, "method": {"name": "r²SCAN+rVV10", "program": "dft", "known_error": "Those of linear gold(I) were 11 to 38% too small, and those of square-planar gold(III) up to 1.9 mm/s off, most of all where the measured one is near zero."}, "notes": ["Spin–orbit coupling is left out, which can move the gradients at and beside Tl and Au. In our tests it moved some heavy elements' by next to nothing, and Bi's in Bi₂Se₃ by over half.", "The remaining notes are on the crystal's structure and ground state.", "r²SCAN binds monovalent Cu in halides too weakly against divalent Cu and the metal, by 0.3 to 0.5 eV for each Cu atom in our tests against measurement. So it makes the real CuCl, CuBr and CuI unstable, and halides with less Cu too stable.", "The ground state's two gaps alone don't show whether spin–orbit coupling has inverted the bands.", "r²SCAN+rVV10 puts Cu's and Ag's filled d levels too high, so such a compound's gap is typically 1 to 2 eV too narrow, and can close."], "values": {"sites": {"Au": {"isomer_shift_mm_per_s": null, "quadrupole_splitting_mm_per_s": -0.2, "Vzz_1e21_V_per_m2": -1.92, "asymmetry": 0, "Vzz_axis": "along c"}}}, "structure": {"cell": {"a": 6.913, "c": 10.37}, "sites": [["Tl", "4d", 0, 0.5, 0.25], ["Cu", "2a", 0, 0, 0], ["Au", "2b", 0, 0, 0.5], ["Cl", "4e", 0, 0, 0.2124], ["Cl", "8h", 0.2589, 0.2589, 0]], "relaxed_in": "r²SCAN+rVV10", "starting_structure": "a calculated one from the Alexandria database"}, "ground_state": {"method": "r²SCAN+rVV10", "program": "dft", "energy_above_hull_meV_per_atom": 6, "magnetic_order": "none"}, "notes_on_the_results": {"notes": ["The parameters are for atoms at rest. Velocities are for the γ ray of 77.3 keV. The splitting has the sign of eQVzz, for the ground level's tabulated quadrupole moment Q of +547 mb (Stone, IAEA, INDC(NDS)-0833, 2021).", "At Au the isomer shift comes out as −1.20 mm/s.", "By Löwdin's projections in the DFT code, Au's d orbitals hold 9.38 electrons, and dxy + dx²−y² − (dxz + dyz)/2 − dz² is −0.46, with z along the axis of Vzz. These counts move charge from anions to cations, so they compare only between sites with like neighbours, and to about 0.03 electron. A positive imbalance makes Vzz more positive, but uneven p orbitals, which aren't counted, often outweigh it.", "The isomer shift is against a source in Pt, from the density at the nucleus by a straight line that is fitted to the measured shifts of 12 sites. It misses those by nearly a fifth of their range, so the shift isn't given as a value."]}, "run_times": {"this_property": ["r²SCAN+rVV10 single point with electric field gradients (10 atoms, 7×7×7 k-mesh): 29 s on 4 vCPUs (Intel Xeon).", "r²SCAN+rVV10 single point (10 atoms, 7×7×7 k-mesh): 38 s on 4 vCPUs (Intel Xeon).", "Together these used 4.5 vCPU-minutes."]}}